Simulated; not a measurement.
{"formula": "BaIn2CrF8", "space_group": "P-1", "property": "band gap", "method": {"name": "HSE06, without phonons or spin–orbit coupling", "program": "dft", "known_error": "In our tests on 44 magnetic insulators of 3d metals, HSE06 missed the measured gap, mostly an edge of absorption, by 0.7 eV on average, and was usually too wide."}, "notes": ["Excitations within a partly filled d shell can absorb light far below this gap.", "HSE06 with spin–orbit coupling isn't set up here for magnets.", "Spin–orbit coupling, which is left out, may change this gap.", "Coordinates of k are in the reciprocal axes of the conventional cell.", "The remaining notes are on the crystal's structure and ground state.", "r²SCAN+U can choose the wrong magnetic order, or give one to a crystal that really has none."], "caution": "The crystal's structure or ground state is in some doubt; see the notes after the results.", "structure": {"cell": {"a": 6.334, "b": 4.317, "c": 7.589, "alpha": 80.39, "beta": 77.21, "gamma": 74.98}, "sites": [["Ba", "1a", 0, 0, 0], ["In", "2i", 0.4315, 0.4305, 0.6804], ["Cr", "1b", 0, 0, 0.5], ["F", "2i", 0.0678, 0.6041, 0.6665], ["F", "2i", 0.2221, 0.836, 0.2864], ["F", "2i", 0.3468, -0.0366, 0.7217], ["F", "2i", 0.2861, 0.4117, 0.9516]], "relaxed_in": "r²SCAN+U (U = 1 eV on Cr)", "starting_structure": "a calculated one from the Alexandria database"}, "values": {"band_gap_eV": 3.67, "gap_type": "direct", "valence_top_at": "zone-boundary point k = (0, 0, 0.5)", "conduction_bottom_at": "zone-boundary point k = (0, 0, 0.5)", "least_direct_gap_eV": 3.67, "band_gap_with_spin_orbit_eV": null, "sizes_of_the_largest_moments_within_atomic_spheres_μB": {"Cr": 3.06}}, "ground_state": {"method": "r²SCAN+U", "program": "dft", "energy_above_hull_meV_per_atom": 82, "band_gap_eV": 2.61, "magnetic_order": "ferromagnetic", "kind_of_order_is_decided_in_this_method": false}, "notes_on_the_results": {"notes": ["Both edges belong to the majority spin.", "The remaining notes are on the crystal's structure and ground state.", "The crystal's relaxation moved far from the starting structure.", "The magnetic order is undecided, since the lowest states are too close to rank with confidence.", "The gap depends on the order: in r²SCAN+U and on the same k-points, another state, with opposed spins and no net moment, has a gap that is 0.05 eV wider."]}, "run_times": {"this_property": ["HSE06 single point with band energies (12 atoms, 45 k-points, bands at 7 k-points, spin-polarised): 30 s on 16 vCPUs (AMD EPYC)."]}}